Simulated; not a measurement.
{"formula": "InP", "crystal": "InP", "space_group": "F-43m", "property": "how much a point defect lowers the lattice thermal conductivity", "of": {"defect": "Fe between the atoms", "charge": 1, "unpaired_electrons": 3, "masses_amu": {"Fe": 55.8}, "1e20_per_cm3_as_percent_of_the_atoms": 0.26}, "method": {"programs": "VASP 6.6.1, with our own scripts for the relaxations and force constants", "steps": ["The defect's spin and starting structure were taken from a separate search of ours in VASP, among several structures.", "The aim was to relax it in r²SCAN in supercells of 64 and 216 sites, and in HSE06 and PBEsol in 64, in a uniform background charge, and to take its force constants from moving the nearby atoms by ±0.02 Å, for its scattering of phonons. The runs have a cutoff of 420 eV and one k-point, away from Γ, but for r²SCAN's relaxation in the small supercell, which has 4 symmetric ones."], "sites_in_the_supercells": {"small": 64, "large": 216}}, "no_result": "The electrons didn't reach self-consistency in r²SCAN by any of the solvers that were tried.", "structure": {"host": {"cell_in_Å": {"r²SCAN": {"a": 5.947}, "HSE06": {"a": 5.922}, "PBEsol": {"a": 5.932}}, "sites_in_r²SCAN": [["In", "4a", 0.0, 0.0, 0.0], ["P", "4c", 0.25, 0.25, 0.25]], "starting_structure": "a measured one from the Crystallography Open Database"}}, "notes": ["VASP prints its BRMIX warning once in a charged cell's first, rough run, since that starts from neutral atoms' density. That one is harmless."], "run_times": ["r²SCAN relaxation in VASP, 4 runs (65 atoms): 909 to 1,824 s each on 32 vCPUs (AMD EPYC).", "a relaxation in VASP, with no result: 3,127 s on 16 vCPUs (Intel Xeon)."]}